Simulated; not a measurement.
{"series": "AlN with 3n Be on cation sites and n anion vacancies, in a cell of 48 formula units, stress-free", "what_changes": "the number n", "about": "These values are gathered from the members' own records, and the series may have further members that aren't given here. A pair of members is compared in the methods that have both. The methods disagree on it if two put it in opposite orders, each by more than any stated margin, and it's otherwise too close to tell if one is within that margin. Signs are counted likewise. A percentage is null where the mean size is within the margin. Agreement between methods doesn't show that they're right.", "quantities": [{"quantity": "the rock salt phase's energy over the wurtzite phase's, in meV per formula unit", "methods_and_checks": ["DFT, from structures that the learned potential PET-MAD proposed. Each semilocal functional has its own relaxations, and any other method is a single point on those of r²SCAN+rVV10. Rock salt's cations are always quasi-random. The nearest checks against measurements follow, for r²SCAN+rVV10. The dopant's share past which rock salt is lower than wurtzite, against where it first appears in films: 33% off on 4 values (mark 25%). This missed our marks. It's 49% against 35 to 40% in AlScN, 37% against 58% in ZnMgO, and 19% against 30% in AlCrN."], "members": [{"member": "n = 0 (Al48N48)", "r²SCAN+rVV10": 300.9, "r²SCAN": 342.2, "PBEsol": 208.7, "LDA": 194.0, "HSE06": 290.4, "RPA@r²SCAN": 313.4}, {"member": "n = 1 (Al45Be3N47)", "r²SCAN+rVV10": 280.5, "r²SCAN": 320.3, "PBEsol": 191.9, "LDA": 177.9, "HSE06": 272.6}, {"member": "n = 2 (Al42Be6N46)", "r²SCAN+rVV10": 325.6, "r²SCAN": 363.7, "PBEsol": 235.7, "LDA": 223.6, "HSE06": 320.7}, {"member": "n = 3 (Al39Be9N45)", "r²SCAN+rVV10": 300.8, "r²SCAN": 336.7, "PBEsol": 219.5, "LDA": 208.0, "HSE06": 299.2}], "agreement": {"margin": 2.0, "all methods": {"on_each_member's_sign": {"agree": 4, "disagree": 0}, "on_each_pair's_order": {"agree": 5, "disagree": 1}}, "r²SCAN against r²SCAN+rVV10": {"on_each_member's_sign": {"agree": 4, "disagree": 0}, "on_each_pair's_order": {"agree": 5, "disagree": 0, "too_close_to_tell": 1}, "mean_difference": 38.8, "mean_absolute_difference_as_percent_of_the_mean_size": 12.8, "mean_absolute_difference_in_changes_between_members_as_percent_of_their_mean_size": 13.2}, "PBEsol against r²SCAN+rVV10": {"on_each_member's_sign": {"agree": 4, "disagree": 0}, "on_each_pair's_order": {"agree": 5, "disagree": 0, "too_close_to_tell": 1}, "mean_difference": -88.0, "mean_absolute_difference_as_percent_of_the_mean_size": 29.1, "mean_absolute_difference_in_changes_between_members_as_percent_of_their_mean_size": 25.1}, "LDA against r²SCAN+rVV10": {"on_each_member's_sign": {"agree": 4, "disagree": 0}, "on_each_pair's_order": {"agree": 5, "disagree": 0, "too_close_to_tell": 1}, "mean_difference": -101.0, "mean_absolute_difference_as_percent_of_the_mean_size": 33.5, "mean_absolute_difference_in_changes_between_members_as_percent_of_their_mean_size": 31.7}, "HSE06 against r²SCAN+rVV10": {"on_each_member's_sign": {"agree": 4, "disagree": 0}, "on_each_pair's_order": {"agree": 5, "disagree": 0, "too_close_to_tell": 1}, "mean_difference": -6.23, "mean_absolute_difference_as_percent_of_the_mean_size": 2.1, "mean_absolute_difference_in_changes_between_members_as_percent_of_their_mean_size": 21.9}}}, {"quantity": "the wurtzite phase's gap, in eV", "methods_and_checks": ["DFT, from structures that the learned potential PET-MAD proposed. Each semilocal functional has its own relaxations, and any other method is a single point on those of r²SCAN+rVV10. The gap counts a defect's level. The nearest checks against measurements follow. The HSE06 gap, against AlScN, AlBN, AlYN and ZnMgO films: 12% off on 13 values (mark 10%); the changes are 39% off; 7 of 8 go the right way. This missed our marks."], "members": [{"member": "n = 0 (Al48N48)", "r²SCAN+rVV10": 4.89, "r²SCAN": 4.9, "PBEsol": 4.11, "LDA": 4.42, "HSE06": 5.63, "G₀W₀@r²SCAN": 6.42}, {"member": "n = 1 (Al45Be3N47)", "r²SCAN+rVV10": 2.22, "r²SCAN": 2.33, "PBEsol": 1.87, "LDA": 1.87, "HSE06": 3.02}, {"member": "n = 2 (Al42Be6N46)", "r²SCAN+rVV10": 2.43, "r²SCAN": 2.55, "PBEsol": 2.08, "LDA": 2.09, "HSE06": 3.28}, {"member": "n = 3 (Al39Be9N45)", "r²SCAN+rVV10": 2.47, "r²SCAN": 2.59, "PBEsol": 2.11, "LDA": 2.13, "HSE06": 3.33}], "agreement": {"margin": 0.03, "all methods": {"on_each_member's_sign": {"agree": 4, "disagree": 0}, "on_each_pair's_order": {"agree": 5, "disagree": 0, "too_close_to_tell": 1}}, "r²SCAN against r²SCAN+rVV10": {"on_each_member's_sign": {"agree": 4, "disagree": 0}, "on_each_pair's_order": {"agree": 6, "disagree": 0}, "mean_difference": 0.09, "mean_absolute_difference_as_percent_of_the_mean_size": 3.0, "mean_absolute_difference_in_changes_between_members_as_percent_of_their_mean_size": 4.2}, "PBEsol against r²SCAN+rVV10": {"on_each_member's_sign": {"agree": 4, "disagree": 0}, "on_each_pair's_order": {"agree": 5, "disagree": 0, "too_close_to_tell": 1}, "mean_difference": -0.46, "mean_absolute_difference_as_percent_of_the_mean_size": 15.3, "mean_absolute_difference_in_changes_between_members_as_percent_of_their_mean_size": 16.1}, "LDA against r²SCAN+rVV10": {"on_each_member's_sign": {"agree": 4, "disagree": 0}, "on_each_pair's_order": {"agree": 6, "disagree": 0}, "mean_difference": -0.375, "mean_absolute_difference_as_percent_of_the_mean_size": 12.5, "mean_absolute_difference_in_changes_between_members_as_percent_of_their_mean_size": 5.0}, "HSE06 against r²SCAN+rVV10": {"on_each_member's_sign": {"agree": 4, "disagree": 0}, "on_each_pair's_order": {"agree": 6, "disagree": 0}, "mean_difference": 0.812, "mean_absolute_difference_as_percent_of_the_mean_size": 27.1, "mean_absolute_difference_in_changes_between_members_as_percent_of_their_mean_size": 5.1}}}, {"quantity": "the barrier to uniform reversal by the layered hexagonal structure, in meV per formula unit", "methods_and_checks": ["DFT, from structures that the learned potential PET-MAD proposed. Each semilocal functional has its own relaxations, and any other method is a single point on those of r²SCAN+rVV10. A barrier is its top over the starting state, so it leaves out the larger climb from any lower structure on the way. Barriers have no measured values. The nearest checks against measurements follow, for r²SCAN+rVV10. The steepest slope of a uniform reversal's energy against its polarisation, in stress-free cells, against alloy films' coercive fields: 4.0 times as large on 9 values (mark 50%). This missed our marks. In clamped AlScN it's 6 times. Films switch by nuclei and moving walls. That slope's relative changes, against those of coercive fields: the changes are 39% off; 12 of 14 go the right way. This met our marks."], "members": [{"member": "n = 0 (Al48N48)", "r²SCAN+rVV10": 226.2, "r²SCAN": 234.8, "PBEsol": 194.5, "LDA": 194.1, "HSE06": 223.6, "RPA@r²SCAN": 243.0}, {"member": "n = 1 (Al45Be3N47)", "r²SCAN+rVV10": 185.9, "r²SCAN": 195.0, "PBEsol": 158.3, "LDA": 156.6, "HSE06": 185.8}, {"member": "n = 2 (Al42Be6N46)", "note": "No value, as the reversed state had 1 of its 24 columns turn back."}, {"member": "n = 3 (Al39Be9N45)", "note": "No value, as the reversed state had 1 of its 24 columns turn back."}], "agreement": {"margin": 2.0, "all methods": {"on_each_member's_sign": {"agree": 2, "disagree": 0}, "on_each_pair's_order": {"agree": 1, "disagree": 0}}, "r²SCAN against r²SCAN+rVV10": {"on_each_member's_sign": {"agree": 2, "disagree": 0}, "on_each_pair's_order": {"agree": 1, "disagree": 0}, "mean_difference": 8.85, "mean_absolute_difference_as_percent_of_the_mean_size": 4.3, "mean_absolute_difference_in_changes_between_members_as_percent_of_their_mean_size": 1.2}, "PBEsol against r²SCAN+rVV10": {"on_each_member's_sign": {"agree": 2, "disagree": 0}, "on_each_pair's_order": {"agree": 1, "disagree": 0}, "mean_difference": -29.6, "mean_absolute_difference_as_percent_of_the_mean_size": 14.4, "mean_absolute_difference_in_changes_between_members_as_percent_of_their_mean_size": 10.2}, "LDA against r²SCAN+rVV10": {"on_each_member's_sign": {"agree": 2, "disagree": 0}, "on_each_pair's_order": {"agree": 1, "disagree": 0}, "mean_difference": -30.7, "mean_absolute_difference_as_percent_of_the_mean_size": 14.9, "mean_absolute_difference_in_changes_between_members_as_percent_of_their_mean_size": 6.9}, "HSE06 against r²SCAN+rVV10": {"on_each_member's_sign": {"agree": 2, "disagree": 0}, "on_each_pair's_order": {"agree": 1, "disagree": 0}, "mean_difference": -1.35, "mean_absolute_difference_as_percent_of_the_mean_size": 0.7, "mean_absolute_difference_in_changes_between_members_as_percent_of_their_mean_size": 6.2}}}, {"quantity": "the barrier on the lowest free path found, in meV per formula unit", "methods_and_checks": ["DFT, from structures that the learned potential PET-MAD proposed. Each semilocal functional has its own relaxations, and any other method is a single point on those of r²SCAN+rVV10. A barrier is its top over the starting state, so it leaves out the larger climb from any lower structure on the way. On a free path the rows of atoms needn't reverse in step, so its barrier depends on the cell's size. The main method is r²SCAN+rVV10. The other methods have only the saddle that is highest in the main one. Barriers have no measured values. The nearest checks against measurements follow, for r²SCAN+rVV10. The steepest slope of a uniform reversal's energy against its polarisation, in stress-free cells, against alloy films' coercive fields: 4.0 times as large on 9 values (mark 50%). This missed our marks. In clamped AlScN it's 6 times. Films switch by nuclei and moving walls. That slope's relative changes, against those of coercive fields: the changes are 39% off; 12 of 14 go the right way. This met our marks."], "members": [{"member": "n = 0 (Al48N48)", "r²SCAN+rVV10": 95.0, "r²SCAN": 91.4, "PBEsol": 92.5, "LDA": 96.0, "HSE06": 92.0}, {"member": "n = 1 (Al45Be3N47)", "r²SCAN+rVV10": 80.0, "r²SCAN": 77.0, "PBEsol": 78.1, "LDA": 81.0, "HSE06": 77.6}, {"member": "n = 2 (Al42Be6N46)", "note": "No value, for a reason that its own record gives."}, {"member": "n = 3 (Al39Be9N45)", "note": "No value, for a reason that its own record gives."}], "agreement": {"margin": 2.0, "all methods": {"on_each_member's_sign": {"agree": 2, "disagree": 0}, "on_each_pair's_order": {"agree": 1, "disagree": 0}}, "r²SCAN against r²SCAN+rVV10": {"on_each_member's_sign": {"agree": 2, "disagree": 0}, "on_each_pair's_order": {"agree": 1, "disagree": 0}, "mean_difference": -3.3, "mean_absolute_difference_as_percent_of_the_mean_size": 3.8, "mean_absolute_difference_in_changes_between_members_as_percent_of_their_mean_size": 4.0}, "PBEsol against r²SCAN+rVV10": {"on_each_member's_sign": {"agree": 2, "disagree": 0}, "on_each_pair's_order": {"agree": 1, "disagree": 0}, "mean_difference": -2.2, "mean_absolute_difference_as_percent_of_the_mean_size": 2.5, "mean_absolute_difference_in_changes_between_members_as_percent_of_their_mean_size": 4.0}, "LDA against r²SCAN+rVV10": {"on_each_member's_sign": {"agree": 2, "disagree": 0}, "on_each_pair's_order": {"agree": 1, "disagree": 0}, "mean_difference": 1.0, "mean_absolute_difference_as_percent_of_the_mean_size": 1.1, "mean_absolute_difference_in_changes_between_members_as_percent_of_their_mean_size": 0.0}, "HSE06 against r²SCAN+rVV10": {"on_each_member's_sign": {"agree": 2, "disagree": 0}, "on_each_pair's_order": {"agree": 1, "disagree": 0}, "mean_difference": -2.7, "mean_absolute_difference_as_percent_of_the_mean_size": 3.1, "mean_absolute_difference_in_changes_between_members_as_percent_of_their_mean_size": 4.0}}}, {"quantity": "the polarisation that reverses by the layered hexagonal structure, in μC/cm²", "methods_and_checks": ["DFT, from structures that the learned potential PET-MAD proposed. Each semilocal functional has its own relaxations, and any other method is a single point on those of r²SCAN+rVV10. The nearest checks against measurements follow, for r²SCAN+rVV10. The polarisation, against the remanent one of AlScN, AlBN, AlYN, AlGdN, GaScN and ZnMgO films: 7% off on 15 values (mark 10%); the changes are 37% off; 6 of 6 go the right way. This met our marks."], "members": [{"member": "n = 0 (Al48N48)", "r²SCAN+rVV10": 135.0, "r²SCAN": 134.7, "PBEsol": 133.8, "LDA": 136.0}, {"member": "n = 1 (Al45Be3N47)", "r²SCAN+rVV10": 130.2, "r²SCAN": 130.0, "PBEsol": 129.2, "LDA": 131.3}, {"member": "n = 2 (Al42Be6N46)", "note": "No value, as the reversed state had 1 of its 24 columns turn back."}, {"member": "n = 3 (Al39Be9N45)", "note": "No value, as the reversed state had 1 of its 24 columns turn back."}], "agreement": {"margin": 0.3, "all methods": {"on_each_member's_sign": {"agree": 2, "disagree": 0}, "on_each_pair's_order": {"agree": 1, "disagree": 0}}, "r²SCAN against r²SCAN+rVV10": {"on_each_member's_sign": {"agree": 2, "disagree": 0}, "on_each_pair's_order": {"agree": 1, "disagree": 0}, "mean_difference": -0.25, "mean_absolute_difference_as_percent_of_the_mean_size": 0.2, "mean_absolute_difference_in_changes_between_members_as_percent_of_their_mean_size": 2.1}, "PBEsol against r²SCAN+rVV10": {"on_each_member's_sign": {"agree": 2, "disagree": 0}, "on_each_pair's_order": {"agree": 1, "disagree": 0}, "mean_difference": -1.1, "mean_absolute_difference_as_percent_of_the_mean_size": 0.8, "mean_absolute_difference_in_changes_between_members_as_percent_of_their_mean_size": 4.2}, "LDA against r²SCAN+rVV10": {"on_each_member's_sign": {"agree": 2, "disagree": 0}, "on_each_pair's_order": {"agree": 1, "disagree": 0}, "mean_difference": 1.05, "mean_absolute_difference_as_percent_of_the_mean_size": 0.8, "mean_absolute_difference_in_changes_between_members_as_percent_of_their_mean_size": 2.1}}}]}